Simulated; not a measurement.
{"formula": "La2HfN2Te2", "space_group": "I4/mmm", "property": "spin–orbit splittings at the band edges", "method": {"name": "r²SCAN with spin–orbit coupling", "program": "dft", "known_error": "In our tests on 11 semiconductors with no atom heavier than tellurium, r²SCAN's split-off energies were typically 5% under the measured ones (in Carrier and Wei, arXiv:cond-mat/0403409), while its gaps are usually too narrow, and its spin splittings have had only one test against measurement (Sakano et al., arXiv:1205.3005)."}, "notes": ["The bands, and so the gap, were made self-consistent with spin–orbit coupling, with no atom moved.", "The crystal has an inversion, which with time reversal keeps every level twofold, so no band's spins are split.", "The remaining notes are on the crystal's structure and ground state.", "With spin–orbit coupling a gap in r²SCAN is usually too narrow, so it needn't be nearer the real one than the gap without."], "caution": "The crystal's structure or ground state is in some doubt; see the notes after the results.", "structure": {"cell": {"a": 4.319, "c": 17.189}, "sites": [["La", "4e", 0, 0, 0.3997], ["Hf", "2a", 0, 0, 0], ["N", "4c", 0, 0.5, 0], ["Te", "4e", 0, 0, 0.1747]], "relaxed_in": "r²SCAN", "starting_structure": "a calculated one from the Alexandria database"}, "values": {"r²SCAN_gap_without_the_coupling_eV": 0.93, "r²SCAN_gap_with_the_coupling_eV": 0.71, "valence_top_at": "Γ", "conduction_bottom_at": "Γ", "valence_split_off_energy_eV": 0.63, "valence_spin_splitting_meV": 0, "valence_spin_splitting_coefficient_α_eV_Å": 0, "conduction_spin_splitting_meV": 0, "conduction_spin_splitting_coefficient_α_eV_Å": 0}, "ground_state": {"method": "r²SCAN", "program": "dft", "energy_above_hull_meV_per_atom": 73, "magnetic_order": "none"}, "notes_on_the_results": {"notes": ["Without the coupling, the valence edge at Γ has three levels within 11 meV. With it, the second pair of levels there lies under 1 meV lower than the first, and the third 626 meV lower. That fits one threefold level which the crystal field has split, with a split-off energy of 625 meV, though the levels' orbitals weren't examined.", "Without the coupling, the conduction edge isn't a threefold level that lies clear of the other bands, so it gets no split-off energy.", "The remaining notes are on the crystal's structure and ground state.", "Without spin–orbit coupling, a narrow gap in r²SCAN of a compound of Sb, Te, Hg or Tl can be too wide as well as too narrow."]}, "run_times": {"this_property": ["r²SCAN+SOC single point with band energies (7 atoms, 100 k-points, with a search for the band edges over many further k-points): 8 s on 16 vCPUs (AMD EPYC)."]}}